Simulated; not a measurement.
{"formula": "MgAg3Zn3", "space_group": "P6_3/m", "property": "electric field gradients and quadrupole couplings", "method": {"name": "r²SCAN", "program": "dft", "known_error": "In our tests on 74 crystals, 83 quadrupole couplings of various elements lay typically 10% from the measured ones, and within 25% four times in five, though small ones can be far off."}, "notes": ["The gradients are for atoms at rest. Vzz is the tensor's principal value of largest size. A coupling is the size of eQVzz/h, for the isotope's tabulated quadrupole moment Q (Stone, IAEA, INDC(NDS)-0833, 2021)."], "caution": "Some of these results are doubtful; see the notes after them.", "values": {"sites": {"Mg": {"Vzz_1e21_V_per_m2": -0.27, "asymmetry": 0.0, "isotope": "25Mg", "quadrupole_coupling_size_MHz": 1.3, "highest_NQR_line_MHz": 0.391}, "Ag": {"Vzz_1e21_V_per_m2": 2.81, "asymmetry": 0.96}, "Zn": {"Vzz_1e21_V_per_m2": -1.0, "asymmetry": 0.41, "Vzz_axis": "at right angles to c (towards a neighbouring Ag)", "isotope": "67Zn", "quadrupole_coupling_size_MHz": 2.95, "highest_NQR_line_MHz": 0.859}}}, "structure": {"cell": {"a": 7.537, "c": 4.538}, "sites": [["Mg", "2c", "1/3", "2/3", 0.25], ["Ag", "6h", 0.4568, 0.0891, 0.25], ["Zn", "6h", 0.0355, 0.8093, 0.25]], "relaxed_in": "r²SCAN", "starting_structure": "a calculated one from the Alexandria database"}, "ground_state": {"method": "r²SCAN", "program": "dft", "energy_above_hull_meV_per_atom": 18, "magnetic_order": "none"}, "notes_on_the_results": {"notes": ["At Zn, a coarser mesh of k-points changes the gradient by 10%.", "At Mg and Ag, a coarser mesh of k-points may change the gradient by up to a quarter, or by 0.04 × 10²¹ V/m² where it is small.", "Where the asymmetry is near 1, Vzz's sign and axis say little."]}, "run_times": {"this_property": ["r²SCAN single point with electric field gradients, 2 runs (14 atoms): 9 s (539 k-points) and 15 s (1,050 k-points) on 16 vCPUs (AMD EPYC)."]}}